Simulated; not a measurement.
{"formula": "BaSr2Mn2Si4O14", "space_group": "C2", "property": "Bader charges", "method": {"name": "r²SCAN+U (U = 1.7 eV on Mn), with Bader's analysis of the density", "program": "our DFT code", "known_error": "In our tests on over 100 crystals, our DFT code's and VASP's mean charges of an element differed by 0.01 e in the median, and by about 0.3 e at most, in perchlorates, where our DFT code's match a calculation with all the electrons."}, "notes": ["Sites are numbered by element in the order of the structure's list, and are given only where an element's atoms differ by 0.05 e or more.", "A Bader charge is not an oxidation state: in a salt it's usually smaller, and in an alloy it also counts how the atoms share the space.", "Our own script averages the atoms' charges, and gives any maximum of the density on a bond between two like atoms of a non-metal or metalloid to those atoms.", "The remaining notes are on the crystal's structure and ground state.", "In our tests on oxides, the gap in r²SCAN with a U missed measured ones by 0.5 eV on average, and was about as often too wide as too narrow.", "r²SCAN+U can choose the wrong magnetic order, or give one to a crystal that really has none."], "caution": "The crystal's structure or ground state is in some doubt; see the notes after the results.", "values": {"mean_charges_e": {"Ba": 1.66, "Sr": 1.67, "Mn": 1.85, "Si": 3.31, "O": -1.57}, "charges_of_unlike_sites_e": {"O1": -1.22, "O2": -1.55, "O3": -1.59, "O4": -1.58, "O5": -1.7, "O6": -1.63, "O7": -1.7}, "mean_basin_volumes_Å3": {"Ba": 23.7, "Sr": 16.6, "Mn": 8.1, "Si": 2.8, "O": 15.0}}, "structure": {"cell": {"a": 14.664, "b": 7.789, "c": 5.165, "beta": 93.34}, "sites": [["Ba", "2a", 0, 0.0032, 0], ["Sr", "4c", 0.2039, 0.3246, 0.9814], ["Mn", "2a", 0, 0.53, 0], ["Mn", "2b", 0, 0.3365, 0.5], ["Si", "4c", 0.1309, 0.6532, 0.462], ["Si", "4c", 0.1742, 0.0303, 0.5142], ["O", "4c", 0.0599, 0.3533, 0.193], ["O", "4c", 0.0621, 0.7055, 0.221], ["O", "4c", 0.0966, 0.146, 0.6347], ["O", "4c", 0.099, 0.5141, 0.6688], ["O", "4c", 0.1623, 0.8306, 0.6237], ["O", "4c", 0.184, 0.0348, 0.2089], ["O", "4c", 0.2272, 0.5887, 0.33]], "relaxed_in": "r²SCAN+U (U = 1.7 eV on Mn)", "starting_structure": "a measured one from the Crystallography Open Database"}, "ground_state": {"method": "r²SCAN+U", "program": "our DFT code", "energy_above_hull_meV_per_atom": 0, "magnetic_order": "ferromagnetic", "kind_of_order_is_decided_in_this_method": false}, "notes_on_the_results": {"notes": ["The remaining notes are on the crystal's structure and ground state.", "The magnetic order is undecided, since the lowest states are too close to rank with confidence."]}, "run_times": {"this_property": ["Our DFT code, r²SCAN+U single point with Bader charges (23 atoms, 240 k-points, spin-polarised): 2.6 min on 16 vCPUs (Intel Xeon)."]}}